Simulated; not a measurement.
{"formula": "AsTeS2", "space_group": "P1", "property": "Raman spectrum", "method": {"name": "harmonic modes at Γ, from force constants by displacements in r²SCAN+rVV10, and Born charges and Raman tensors by perturbation theory in r²SCAN, with Placzek's formula for a powder's areas at 532 nm and 300 K, off resonance", "program": "The DFT code, with our own scripts for the modes, their symmetries and their areas", "known_error": "In our tests on 40 insulators, half of 110 measured Raman lines were met within 1.4%, and nine in ten within 7%; the line of largest area was the one that is measured strongest in 8 of 10 crystals (whose spectra we took from memory), and no efficiency was set against a measured one."}, "notes": ["Strongest means of largest area. Widths aren't calculated, and a narrow line may stand taller.", "Only a few kinds of bond are examined in naming a mode's motion, so it may also stretch others.", "Polar modes are given at their transverse frequencies, with only the Raman area that is scattered within about 15 cm⁻¹ of those. Their longitudinal and oblique waves scatter at other frequencies, and are left out of the lines, the total and the shares.", "Wavevectors q are in the reciprocal axes of the conventional cell.", "The values leave out spin–orbit coupling.", "The remaining notes are on the crystal's structure and ground state.", "Without spin–orbit coupling, a narrow gap in r²SCAN+rVV10 of a compound of Sb, Te, Hg or Tl can be too wide as well as too narrow."], "caution": "Some of these results are doubtful; see the notes after them.", "structure": {"cell": {"a": 4.69, "b": 5.939, "c": 8.719, "alpha": 89.66, "beta": 103.19, "gamma": 80.17}, "sites": [["As", "1a", 0, 0, 0], ["As", "1a", 0.5466, 0.5729, 0.9032], ["Te", "1a", 0.1505, 0.0388, 0.4336], ["Te", "1a", 0.3268, 0.5675, 0.4662], ["S", "1a", 0.1591, 0.5255, 0.7042], ["S", "1a", 0.2487, 0.6364, 0.0786], ["S", "1a", 0.58, 0.9339, 0.8266], ["S", "1a", 0.7599, 0.0536, 0.1997]], "relaxed_in": "r²SCAN+rVV10", "starting_structure": "a calculated one from the Alexandria database"}, "values": {"lines_allowed_by_symmetry": 21, "strongest_line_cm-1": 153, "strongest_line_percent_of_area": 61, "strongest_line_efficiency_1e-9_per_cm_per_sr": 240000, "total_efficiency_1e-9_per_cm_per_sr": 390000, "lines": [{"frequency_cm-1": 43, "symmetry": "A", "area_percent_of_strongest": null, "kinetic_energy_and_motion": "Te 58%, As 24%, S 18%"}, {"frequency_cm-1": 51, "symmetry": "A", "area_percent_of_strongest": 11, "kinetic_energy_and_motion": "Te 51%, As 28%, S 21%"}, {"frequency_cm-1": 59, "symmetry": "A", "area_percent_of_strongest": 16, "kinetic_energy_and_motion": "Te 63%, S 21%, As 16%"}, {"frequency_cm-1": 65, "symmetry": "A", "area_percent_of_strongest": 14, "kinetic_energy_and_motion": "Te 51%, As 26%, S 23%"}, {"frequency_cm-1": 86, "symmetry": "A", "area_percent_of_strongest": 11, "kinetic_energy_and_motion": "S 42%, As 32%, Te 26%"}, {"frequency_cm-1": 93, "symmetry": "A", "area_percent_of_strongest": 2, "kinetic_energy_and_motion": "Te 39%, As 38%, S 23%"}, {"frequency_cm-1": 118, "symmetry": "A", "area_percent_of_strongest": 1, "kinetic_energy_and_motion": "S 53%, As 23%, Te 23%"}, {"frequency_cm-1": 125, "symmetry": "A", "area_percent_of_strongest": "<1", "kinetic_energy_and_motion": "S 59%, As 40%"}, {"frequency_cm-1": 142, "symmetry": "A", "area_percent_of_strongest": 2, "kinetic_energy_and_motion": "S 69%, As 28%"}, {"frequency_cm-1": 153, "symmetry": "A", "area_percent_of_strongest": 100, "kinetic_energy_and_motion": "Te 96%"}, {"frequency_cm-1": 167, "symmetry": "A", "area_percent_of_strongest": "<1", "kinetic_energy_and_motion": "S 76%, As 21%"}, {"frequency_cm-1": 171, "symmetry": "A", "area_percent_of_strongest": "<1", "kinetic_energy_and_motion": "S 58%, As 37%"}, {"frequency_cm-1": 179, "symmetry": "A", "area_percent_of_strongest": "<1", "kinetic_energy_and_motion": "S 50%, As 45%"}, {"frequency_cm-1": 285, "symmetry": "A", "area_percent_of_strongest": "<1", "kinetic_energy_and_motion": "S 75%, As 25%; stretches As–S"}, {"frequency_cm-1": 312, "symmetry": "A", "area_percent_of_strongest": 3, "kinetic_energy_and_motion": "S 80%; stretches As–S and Te–S"}, {"frequency_cm-1": 315, "symmetry": "A", "area_percent_of_strongest": "<1", "kinetic_energy_and_motion": "S 78%, As 18%; stretches As–S"}, {"frequency_cm-1": 338, "symmetry": "A", "area_percent_of_strongest": "<1", "kinetic_energy_and_motion": "S 74%, As 19%"}, {"frequency_cm-1": 342, "symmetry": "A", "area_percent_of_strongest": "<1", "kinetic_energy_and_motion": "S 82%"}, {"frequency_cm-1": 349, "symmetry": "A", "area_percent_of_strongest": "<1", "kinetic_energy_and_motion": "S 74%, As 21%; stretches As–S"}, {"frequency_cm-1": 362, "symmetry": "A", "area_percent_of_strongest": "<1", "kinetic_energy_and_motion": "S 76%, As 23%; stretches As–S"}, {"frequency_cm-1": 372, "symmetry": "A", "area_percent_of_strongest": "<1", "kinetic_energy_and_motion": "S 75%, As 25%; stretches As–S"}], "optical_modes_by_where_symmetry_allows_them": {"Raman and infrared": "21A"}, "mean_electronic_permittivity": 7.81}, "ground_state": {"method": "r²SCAN+rVV10", "program": "dft", "energy_above_hull_meV_per_atom": 63, "magnetic_order": "none"}, "notes_on_the_results": {"notes": ["Its lines under 50 cm⁻¹ aren't counted among the strongest, in the shares or in the efficiencies. They lie close to the laser's own line, and their areas go nearly as the inverse square of an unsure frequency. As calculated, and in percent of the strongest line above 50 cm⁻¹, the area is 12 at 43 cm⁻¹.", "In the vibration at 153 cm⁻¹, with the largest move of an atom taken as 0.1 Å, the first-order changes of length include +0.01 to +0.02 Å for Te–S (2.40 to 2.41 Å long) and −0.20 Å for Te–Te (2.77 Å long).", "For the three strongest lines above 50 cm⁻¹, the sites with at least 15% of the kinetic energy are: Te1 (49%) and Te2 (47%) in the A line at 153 cm⁻¹; Te2 (42%) and Te1 (22%) in the A line at 59 cm⁻¹; Te2 (27%) and Te1 (25%) in the A line at 65 cm⁻¹. An element's sites are numbered in the structure's order.", "With a least direct gap of only 1.15 eV in r²SCAN+rVV10, the Raman strengths are rough, and in our test a gap of 1.2 eV gave ZnO the wrong strongest line. They grow fast as a gap narrows, so any error in the gap shows in them, and a laser of 2.33 eV that is near the real gap, or above it, gives other strengths, by resonance.", "Its harmonic spectrum, by frozen waves, leaves it unsettled whether any mode is imaginary. The lowest came out at 6i cm⁻¹ at q = (0, 1/2, 1/2).", "The remaining notes are on the crystal's structure and ground state.", "The crystal's relaxation moved far from the starting structure.", "Started from a learned potential's guess instead, DFT relaxes the crystal into another form, with space group P1 and 29.14 Å³ per atom, which is 13 meV per atom lower, and which the energy above the hull doesn't count."]}, "run_times": {"this_property": ["r²SCAN+rVV10 finite-difference Γ-point phonons with their ground state (8 atoms, 108 k-points): 3.4 min on 16 vCPUs (AMD EPYC).", "r²SCAN DFPT permittivity and Born charges with their ground state (8 atoms, 108 k-points, 208-point k-mesh for the density and further k-points of its own for the field's response): 6.5 min on 4 vCPUs (Intel Xeon 6975P-C).", "r²SCAN DFPT Raman tensors and χ⁽²⁾ with their ground state (8 atoms, 60 k-points, 648-point k-mesh for the density and further k-points of its own for the field's response): 26 min on 16 vCPUs (AMD EPYC).", "Together these used 8.2 vCPU-hours."]}}